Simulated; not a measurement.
{"formula": "Mg2Pd3Al", "space_group": "P-3m1", "property": "relaxed structure and formation energy", "method": {"name": "r²SCAN", "program": "dft", "known_error": "On alloys and other crystals with few anions or none in our tests, it missed measured formation enthalpies by 0.05 eV per atom and volumes by 1.5% on average. Its competing phases and elements may have used any of our builds. Put on one zero, their energies agreed within 0.13 meV per atom in nine of ten, but about one magnetic run in fifty ended in another state."}, "notes": ["A learned potential took the relaxation's first steps, and DFT finished it. No distortion of lower symmetry was looked for, except any that an order of spins or orbitals brings, so the crystal may be unstable against one.", "The hull is built from a list of measured and predicted phases of these elements, in the same method. Most of those were relaxed by a learned potential and then loosely by DFT, which in a few left the potential's cell as it was.", "In our tests the cohesive energies of 22 transition metals missed by 0.4 eV per atom on average, and a compound carries its elements' errors in proportion.", "The states at the Fermi level are averaged over about 0.1 eV.", "A label such as Pd1 counts that element's sites, in the structure's order.", "The formation energy is relative to hcp Mg, fcc Pd (ferromagnetic in r²SCAN, unlike the real metal; the moments lower that metal by about 10 meV per Pd atom) and fcc Al."], "values": {"formation_energy_eV_per_atom": -0.798, "energy_above_hull_meV_per_atom": 1, "cohesive_energy_eV_per_atom": 4.02, "band_gap_eV": 0.0, "states_at_fermi_level_per_eV_per_atom": 0.36, "unenhanced_sommerfeld_coefficient_mJ_per_K2_per_mol_of_atoms": 0.85, "density_g_per_cm3": 7.24, "volume_Å3_per_atom": 15.09, "magnetic_order": "none", "dimensions_of_bonding": 3, "is_polar": false, "nearest_neighbours_Å": {"Mg–Pd": 2.65, "Pd–Al": 2.67}, "neighbours": {"Mg": "8 Pd at 2.65 to 2.75 Å, 3 Mg at 3.10 Å and 3 Al at 3.12 Å", "Pd1": "6 Mg at 2.69 Å, 2 Al at 2.70 Å and 6 Pd at 3.15 Å", "Pd2": "5 Mg (1 at 2.65, 3 at 2.72 and 1 at 2.75 Å), 3 Al at 2.67 Å and 6 Pd (3 at 3.04 and 3 at 3.15 Å)", "Al": "8 Pd (6 at 2.67 and 2 at 2.70 Å) and 6 Mg at 3.12 Å"}, "lowest_mixture_of_other_formulas": [{"formula": "MgPd2Al", "space_group": "P4/mmm", "share_of_atoms": 0.5, "formation_energy_eV_per_atom": -0.838, "structure_is_from": "Alexandria"}, {"formula": "Mg5Pd6Al", "space_group": "Immm", "share_of_atoms": 0.5, "formation_energy_eV_per_atom": -0.761, "structure_is_from": "Alexandria"}], "energy_above_that_mixture_meV_per_atom": 1}, "structure": {"cell": {"a": 4.398, "c": 5.405}, "sites": [["Mg", "2d", "1/3", "2/3", 0.1642], ["Pd", "1a", 0, 0, 0], ["Pd", "2d", "1/3", "2/3", 0.6552], ["Al", "1b", 0, 0, 0.5]], "relaxed_in": "r²SCAN", "before_relaxation": {"source": "a calculated one from the Alexandria database", "space_group": "P-3m1", "cell": {"a": 4.432, "c": 5.452}, "sites": [["Mg", "2d", "1/3", "2/3", 0.164], ["Pd", "1a", 0, 0, 0], ["Pd", "2d", "1/3", "2/3", 0.6559], ["Al", "1b", 0, 0, 0.5]]}}, "notes_on_the_results": {"notes": ["Another structure of this formula, one from Alexandria in space group Cmmm, lies 1 meV per atom below the crystal, which counts as a tie, and has nearly the same volume.", "No lower state came from starting with parallel spins."]}, "run_times": {"relaxation_and_ground_state": ["The learned potential PET-MAD, first guess at the structure, which DFT may not use (6 atoms): 20 s on 4 vCPUs (AMD EPYC).", "r²SCAN single point, 5 runs (6 atoms): from 5 s (448 k-points, light settings) to 9 s (972 k-points) on 4 vCPUs (AMD EPYC), summing to 36 s.", "r²SCAN relaxation (6 atoms, 525 k-points, 5 steps): 11 s on 4 vCPUs (AMD EPYC).", "r²SCAN relaxation (6 atoms, 972 k-points, 5 steps): 8 s on 16 vCPUs (AMD EPYC).", "r²SCAN single point with band energies (6 atoms, 486 k-points, bands at 231 k-points): 11 s on 4 vCPUs (AMD EPYC).", "Together these used 7.3 vCPU-minutes."]}}